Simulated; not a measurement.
{"formula": "Sc3Au4Al2", "space_group": "C2/m", "property": "relaxed structure and formation energy", "method": {"name": "r²SCAN", "program": "our DFT code", "known_error": "On alloys and other crystals with few anions or none in our tests, it missed measured formation enthalpies by 0.05 eV per atom and volumes by 1.5% on average. Its competing phases and elements may have used any of our builds. Put on one zero, their energies agreed within 0.13 meV per atom in nine of ten, but about one magnetic run in fifty ended in another state."}, "notes": ["A learned potential took the relaxation's first steps, and DFT finished it. No distortion of lower symmetry was looked for, except any that an order of spins or orbitals brings, so the crystal may be unstable against one.", "The values with spin–orbit coupling rest on a further run, with no atom moved. All the others leave it out. In our tests on six compounds, our DFT code and VASP differed by 0.01 eV per atom on average in the coupling's effect on the formation energy.", "The hull is built from a list of measured and predicted phases of these elements, in the same method. Most of those were relaxed by a learned potential and then loosely by DFT, which in a few left the potential's cell as it was.", "In our tests the cohesive energies of 22 transition metals missed by 0.4 eV per atom on average, and a compound carries its elements' errors in proportion.", "The states at the Fermi level are averaged over about 0.1 eV.", "A label such as Sc1 counts that element's sites, in the structure's order.", "The formation energy is relative to hcp Sc (ferromagnetic in r²SCAN, unlike the real metal; the moments lower that metal by about 40 meV per Sc atom), fcc Au and fcc Al.", "Our list of phases has no other structure of this formula, so none was compared."], "structure": {"cell": {"a": 10.206, "b": 4.453, "c": 8.386, "beta": 118.94}, "sites": [["Sc", "2a", 0, 0, 0], ["Sc", "4i", 0.3468, 0, 0.3139], ["Au", "4i", 0.0716, 0, 0.394], ["Au", "4i", 0.2819, 0, 0.928], ["Al", "4i", 0.3551, 0, 0.6828]], "relaxed_in": "r²SCAN", "before_relaxation": {"source": "a calculated one from the Alexandria database", "space_group": "C2/m", "cell": {"a": 10.274, "b": 4.496, "c": 8.45, "beta": 119.97}, "sites": [["Sc", "2a", 0, 0, 0], ["Sc", "4i", 0.3446, 0, 0.317], ["Au", "4i", 0.0715, 0, 0.3944], ["Au", "4i", 0.2871, 0, 0.9329], ["Al", "4i", 0.3636, 0, 0.6913]]}}, "values": {"formation_energy_eV_per_atom": -0.797, "energy_above_hull_meV_per_atom": 44, "cohesive_energy_eV_per_atom": 4.46, "band_gap_eV": 0.0, "states_at_fermi_level_per_eV_per_atom": 0.46, "unenhanced_sommerfeld_coefficient_mJ_per_K2_per_mol_of_atoms": 1.08, "density_g_per_cm3": 9.72, "volume_Å3_per_atom": 18.53, "magnetic_order": "none", "formation_energy_with_spin_orbit_eV_per_atom": -0.835, "band_gap_with_spin_orbit_eV": 0.0, "states_at_fermi_level_with_spin_orbit_per_eV_per_atom": 0.47, "dimensions_of_bonding": 3, "is_polar": false, "nearest_neighbours_Å": {"Au–Al": 2.5, "Sc–Au": 2.87}, "neighbours": {"Sc1": "8 Au (4 at 3.00, 2 at 3.02 and 2 at 3.21 Å), 4 Al at 3.23 Å and 2 Sc at 3.23 Å", "Sc2": "8 Au at 2.87 to 3.19 Å, 4 Al (1 at 3.03, 2 at 3.04 and 1 at 3.05 Å) and 2 Sc at 3.17 and 3.23 Å", "Au1": "3 Al (2 at 2.53 and 1 at 2.73 Å), 1 Au at 2.80 Å and 6 Sc at 3.02 to 3.19 Å", "Au2": "1 Al at 2.50 Å, 2 Au at 2.76 Å and 6 Sc at 2.87 to 3.21 Å", "Al": "4 Au (1 at 2.50, 2 at 2.53 and 1 at 2.73 Å) and 6 Sc at 3.03 to 3.23 Å"}, "shortest_distances_of_other_pairs_Å": {"Al–Al": 3.55}, "lowest_mixture_of_other_formulas": [{"formula": "ScAuAl", "space_group": "P-62c", "share_of_atoms": 0.667, "formation_energy_eV_per_atom": -0.824, "structure_is_from": "the Materials Project"}, {"formula": "ScAu2", "space_group": "I4/mmm", "share_of_atoms": 0.333, "formation_energy_eV_per_atom": -0.874, "structure_is_from": "the Materials Project"}], "energy_above_that_mixture_meV_per_atom": 44}, "notes_on_the_results": {"notes": ["No lower state came from starting with parallel or opposed spins."]}, "run_times": {"relaxation_and_ground_state": ["The learned potential PET-MAD, first guess at the structure, which DFT may not use (9 atoms): 9 s on 4 vCPUs (AMD EPYC).", "Our DFT code, r²SCAN single point, 3 runs (9 atoms): from 16 s (60 k-points, spin-polarised) to 16 s (240 k-points, light settings) on 4 vCPUs (AMD EPYC), summing to 48 s.", "Our DFT code, r²SCAN single point, 9 runs: from 9 s (9 atoms, 240 k-points, spin-polarised, light settings) to 20 s (18 atoms, 120 k-points, spin-polarised, light settings) on 16 vCPUs (AMD EPYC), summing to 2.0 min.", "Our DFT code, r²SCAN relaxation (9 atoms, 240 k-points, 6 steps): 15 s on 16 vCPUs (AMD EPYC).", "Our DFT code, r²SCAN single point with band energies (9 atoms, 288 k-points, bands at 377 k-points): 14 s on 16 vCPUs (AMD EPYC).", "Our DFT code, r²SCAN single point with density of states (9 atoms, 135 k-points, 1,080-point k-mesh for the density of states): 11 s on 16 vCPUs (AMD EPYC).", "Our DFT code, r²SCAN+SOC single point with density of states (9 atoms, 135 k-points, 1,080-point k-mesh for the density of states): 41 s on 16 vCPUs (AMD EPYC).", "Together these used 57 vCPU-minutes."]}}